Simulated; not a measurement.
{"formula": "Hf3AlN", "space_group": "Cmcm", "property": "phonon-limited electrical resistivity", "method": {"name": "Harmonic phonons and their coupling to the electrons by linear response in PBEsol, with spin–orbit coupling, and then the Boltzmann equation, whose result our own script scales to the converged plasma energy", "program": "dft", "known_error": "In our tests on 16 heavy metals it gave 0.6 to 1.3 times the measured resistivities, and typically 0.85 times."}, "notes": ["The mesh of phonons stands for a supercell 11 Å wide. The electrons' smearing of 0.4 eV, with which the phonons were calculated, can hide a weak charge-density wave. For the sums over the Fermi surface, the phonons and their coupling were interpolated onto a much denser mesh.", "The resistivity that is given without an axis is the inverse of the conductivity's mean over directions, the mean free path is a mean too, and the plasma energy a root mean square.", "The mean free path isn't scaled to the converged plasma energy, and its convergence with the mesh for the Fermi surface wasn't checked. With an eighth of the points on the mesh for the Fermi surface, the resistivity comes out within 1%, and the wire's differs by under 1%. The full mesh's density of states is within 3% of the converged one. The phonons' own mesh wasn't refined. At q = (0, 0, 0.5), q = (0, 1, 0), q = (0.5, 0.5, 0) and q = (0.5, 0.5, 0.5) in the reciprocal axes of the cell that is given, where a distortion would double the primitive cell, the phonons are merely interpolated, so an instability there could be missed.", "In our tests on 19 superconductors, which were without spin–orbit coupling, λ in PBEsol missed the value inferred from experiment by a factor of 1.4 on average.", "It's in PBEsol since we don't run r²SCAN's linear response with spin–orbit coupling."], "caution": "Some of these results are doubtful; see the notes after them.", "values": {"resistivity_300K_microohm_cm": 29, "resistivity_by_axis_300K_microohm_cm": {"a": 14, "b": 110, "c": 42}, "resistivity_rise_300K_percent_per_K": 0.38, "resistivity_77K_microohm_cm": 4.5, "resistivity_of_8nm_wire_along_best_of_three_axes_300K_microohm_cm": 20, "current_weighted_mean_free_path_300K_nm": 5.5, "drude_lifetime_300K_fs": 12, "electronic_thermal_conductivity_by_wiedemann_franz_300K_W_per_m_K": 25, "plasma_energy_eV": 3.8, "plasma_energy_by_axis_eV": {"a": 5.5, "b": 1.9, "c": 3.1}, "root_mean_square_fermi_speed_1e6_m_per_s": 0.43, "states_of_both_spins_at_fermi_level_per_eV_per_atom": 0.5, "electron_phonon_coupling_lambda": 0.35, "transport_electron_phonon_coupling": 0.38, "phonon_energy_below_which_half_of_the_transport_coupling_lies_meV": 15, "phonon_energy_below_which_half_of_the_resistivity_at_77K_lies_meV": 14}, "structure": {"cell": {"a": 3.308, "b": 11.345, "c": 8.856}, "sites": [["Hf", "4c", 0, 0.0434, 0.25], ["Hf", "8f", 0, 0.3714, 0.0421], ["Al", "4c", 0, 0.7468, 0.25], ["N", "4a", 0, 0, 0]], "relaxed_in": "r²SCAN", "starting_structure": "a calculated one from the Materials Project"}, "ground_state": {"method": "r²SCAN", "program": "dft", "energy_above_hull_meV_per_atom": 0, "magnetic_order": "none"}, "notes_on_the_results": {"notes": ["The values aren't for the structure given, but for the one to which it relaxes again in PBEsol without spin–orbit coupling, where its volume is 1.6% smaller.", "In μΩ cm, the resistivity is 1207 times the transport coupling, λ_tr, over the square of the plasma energy in eV, times 0.93 for how fully 300 K excites the phonons, and times 0.99 for the rest: the current favours the states that scatter least, and the bands change within kT of the Fermi level. The rise with temperature and the value at 77 K are by Ziman's formula, which at 77 K lay 10 to 80% above the full Boltzmann equation in our tests.", "The wire is a square one along a, the best of three directions at right angles, whose walls scatter every electron diffusely. Wires in other directions may differ: in our two tests on cubic metals, they gave up to 7% more in NiAl, and about twice as much in ReO₃."]}, "run_times": {"this_property": ["PBEsol single point, 2 runs (10 atoms): 4 s (81 k-points) and 30 s (600 k-points) on 4 vCPUs (Intel Xeon 6975P-C).", "PBEsol relaxation (10 atoms, 288 k-points, 6 steps): 86 s on 4 vCPUs (AMD EPYC 7R43).", "PBEsol+SOC DFPT electron–phonon coupling with its ground state, Boltzmann resistivity and Eliashberg equations (10 atoms, 270 k-points, 10-point q-mesh, 5,120-point fine k- and q-mesh): 4.9 h on 60 vCPUs (AMD EPYC).", "Together these used 292 vCPU-hours."]}}